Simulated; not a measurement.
{"formula": "Sr3Ag3Au", "space_group": "C2/m", "property": "plasma frequency and Fermi velocity", "method": {"name": "r²SCAN", "program": "The DFT code and BoltzTraP2 26.3.1", "known_error": "In our tests on 28 metals, its plasma frequencies missed the measured ones by 13% in the median and were mostly too high, most of all in the magnets Fe and FeSn, at 1.7 and 2.6 times the measured."}, "notes": ["BoltzTraP2 interpolated the bands from 1030 irreducible k-points. The sums over the Fermi surface are at 300 K, without spin–orbit coupling. The plasma frequency is Drude's, unscreened. All electrons are taken to have one mean free path λ, which isn't calculated. Correlations that make electrons heavier are left out."], "structure": {"cell": {"a": 11.507, "b": 4.591, "c": 16.259, "beta": 109.08}, "sites": [["Sr", "4i", 0.051, 0, 0.3944], ["Sr", "4i", 0.1045, 0, 0.9223], ["Sr", "4i", 0.2511, 0, 0.2383], ["Ag", "4i", 0.373, 0, 0.4579], ["Ag", "4i", 0.3957, 0, 0.922], ["Ag", "4i", 0.4618, 0, 0.7685], ["Au", "4i", 0.2521, 0, 0.6172]], "relaxed_in": "r²SCAN", "starting_structure": "a calculated one from the Alexandria database"}, "values": {"plasma_frequency_eV": 3.34, "rms_fermi_velocity_1e5_m_per_s": 4.77, "resistivity_times_mean_free_path_1e-16_ohm_m2": 23.8, "lowest_plasma_frequency_eV": 2.97, "highest_plasma_frequency_eV": 3.82, "resistivity_times_mean_free_path_along_best_axis_1e-16_ohm_m2": 21.1, "resistivity_times_mean_free_path_along_worst_axis_1e-16_ohm_m2": 29.3}, "ground_state": {"method": "r²SCAN", "program": "dft", "energy_above_hull_meV_per_atom": 35, "magnetic_order": "none"}, "notes_on_the_results": {"notes": ["The plasma frequency is 3.82 eV at 9° from the normal to the ab plane, 3.16 along b and 2.97 at 9° from a, with a root mean square of 3.34. On their own k-mesh, these sums have 0.54 states per eV and atom at the Fermi level.", "The resistivity times λ is 21.1 × 10⁻¹⁶ Ω m² at 17° from the normal to the ab plane, 22.3 along b and 29.3 at 17° from a, with a harmonic mean of 23.8."]}, "run_times": {"this_property": ["r²SCAN single point with band energies, 8 runs (14 atoms, 120 k-points): from 24 s (bands at 61 k-points) to 1.9 min (bands at 148 k-points) on 16 vCPUs, summing to 7.7 min.", "BoltzTraP2, band interpolation and Boltzmann transport, 4 runs (14 atoms, 7 bands): from 3 s (61 irreducible k-points) to 7 s (1,030 irreducible k-points) on 4 vCPUs (Intel Xeon), summing to 18 s.", "Together these used 2.1 vCPU-hours."]}}